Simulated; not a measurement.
{"material": "amorphous SiO₂/largely crystalline HfO₂ with an oxide layer of 50% Mg and 50% Nb, at 10.9×10¹⁴ cations/cm²", "family": "thinner and thicker dipole layers between amorphous silica and largely crystalline hafnia", "design": {"dopant": "Mg", "codopant": "Nb", "share": 50, "cations": 12}, "added_cations_1e14_per_cm2": {"Mg": 5.44, "Nb": 5.44}, "method": "Learned potentials made this structure. NEP89 quenched the two films, and PET-MAD relaxed them, and then, with every mass set to 25 u, melted the middle of the stack at 5000 K, held it at 3200 K for 4.5 ps, cooled it to 1400 K in 9 ps and then to 100 K, and relaxed it. r²SCAN at 500 eV (PAW, Γ point, dipole correction) then relaxed it for up to 12 steps, towards 0.12 eV/Å. Atoms tagged 0 stayed where the potentials put them, and those tagged 2 moved as one body. The undoped stacks' and crystalline oxides' values were calculated beforehand in the DFT code, with the same PAW files. A threshold shift is the vacuum step of a blank, which is the same stack with a layer of HfO₂, less this stack's. The blank's layer has as many cations as this one. What HSE06 adds to the blank is taken from a blank with eight. No cell was tested for whether bonds still join the silica to the hafnia.", "check_against_measurements": "At this dose the method failed its check. With La, Al and Y, mean shifts from the blank were 0.37 V off, where predicting no shift gives 0.29, though the three came out in the measured order. From the stack with no layer, which wasn't the check's zero, they were 0.20 V off. The measured values were interpolated or scaled from other doses, and the other elements and quantities are unchecked at this one. Measured with Mg alone, in other stacks: −0.2 V (Ritzenthaler et al., ICICDT 2015) and −0.5 V (Sato et al., VLSI Symposium 2008), both at unknown doses. No measured shift was compared for Nb.", "limits": "There is no silicon channel, gate metal or fixed charge, and the layer was put at the interface by hand. The potentials have no explicit long-range electrostatics. PET-MAD's energies favour large dipoles more than r²SCAN's do, so it probably exaggerates differences between layers. The slab's free faces can set its gap. The melt's height is fixed by an assumed volume for each oxide, which the added thickness mostly repeats.", "note": "This is one small glass. Its step scatters from glass to glass by 0.6 to 1.2 V, depending on the layer, so only the mean of many is a prediction. A state's shares are as the DFT code divides it among the atoms, and another division would give other shares.", "zero_of_the_shifts": "The blank only adds HfO₂ to HfO₂, which should shift nothing, yet its vacuum step lies 0.41 ± 0.05 V from that of the stack with no layer, for an unknown cause. So the zero of these shifts is unsure by about that much, and those from the blank were mostly more negative than the measured ones. This layer's mean shift is negative from the blank and positive from the stack with no layer, so the calculation doesn't show which way it moves a threshold.", "threshold_shift_of_all_cells_V": {"mean": -0.16, "standard_error": 0.075, "cells": 128, "mean_from_the_stack_with_no_layer": 0.25}, "r2SCAN": {"vacuum_step_hafnia_less_silica_eV": -0.668, "slab_gap_eV": 2.843, "highest_filled_state_shares": {"O": 0.94, "Si": 0.03, "Hf": 0.0, "Nb": 0.0, "Mg": 0.02}, "lowest_empty_state_shares": {"O": 0.32, "Si": 0.0, "Hf": 0.05, "Nb": 0.63, "Mg": 0.0}, "threshold_shift_V": -0.583, "largest_force_left_eV_per_angstrom": 0.082, "dopants": {"Mg": {"effective_coordination_number": 4.1, "oxygen_bond_angstrom": 2.055, "share_of_its_oxygens_on_Si": 0.48, "share_of_its_oxygens_on_Hf": 0.38}, "Nb": {"effective_coordination_number": 4.72, "oxygen_bond_angstrom": 1.926, "share_of_its_oxygens_on_Si": 0.04, "share_of_its_oxygens_on_Hf": 0.68}}, "Si_O_Si_bridges": 44, "oxygens_on_one_Si": 8, "O_O_bonds": 0}, "structure_from_the_learned_potentials": {"cell_angstrom": [10.5, 10.5, 30.0], "elements": "O O O O Si O O Si Si Si O O Si O O O O Si Si O O O O O Si Si O Si O O O O O Si Si Si O Si Si Si Si O O O O O O Si O O O O O O O O O O Si Si Si O O Si O O Si O O O Si O O O Hf O O Hf O O O Hf O O Hf O Hf Hf O O O O Hf Hf Hf O O O Hf Hf O O O O O O O Hf Hf Hf Hf O O Hf Hf O O O O Hf O O Hf Hf O Hf O Hf O O O Hf O O O O O O Hf O O O O O Nb O O O Nb O O Mg O Nb Mg Nb O Mg Nb O O Mg Mg Nb O O O O Mg O O O O O O O O", "tags": "010010111110011101101110100110101000000001110010011010100001000001101110212112121222212221121112211222222211111112221111121121121212121222221211111111111111111111111111111111111", "positions_angstrom": [[6.782, 2.084, 7.426], [1.196, 6.388, 10.475], [2.41, 1.189, 8.223], [6.141, 0.869, 5.186], [2.958, 8.987, 13.956], [6.708, 7.78, 6.455], [5.095, 7.964, 11.591], [10.284, 0.802, 11.479], [0.09, 5.434, 9.738], [5.753, 9.082, 12.636], [2.123, 3.371, 12.032], [4.824, 8.987, 5.307], [7.979, 6.825, 6.873], [4.66, 2.287, 11.924], [4.45, 6.146, 10.016], [10.303, 2.185, 12.295], [10.348, 5.186, 8.108], [2.392, 0.353, 9.659], [8.27, 7.319, 9.742], [9.706, 1.882, 7.829], [1.242, 0.659, 10.734], [5.906, 0.01, 11.915], [9.106, 6.014, 10.263], [5.014, 4.557, 7.623], [5.116, 1.044, 11.001], [10.426, 5.354, 6.493], [1.465, 5.712, 6.041], [0.5, 3.599, 11.887], [2.194, 9.25, 9.262], [2.702, 5.34, 8.319], [0.234, 3.913, 10.303], [10.083, 3.88, 5.936], [9.721, 10.112, 12.438], [9.359, 0.531, 8.663], [7.016, 2.098, 5.813], [4.957, 0.007, 5.914], [5.346, 5.989, 5.365], [6.513, 0.741, 8.283], [1.21, 9.049, 7.947], [5.143, 7.518, 5.974], [9.977, 2.309, 6.282], [6.674, 7.161, 9.654], [8.632, 8.564, 10.698], [10.353, 4.812, 12.715], [9.336, 6.486, 5.997], [7.905, 10.429, 8.302], [3.784, 0.352, 10.411], [2.366, 6.455, 7.192], [0.948, 1.643, 5.947], [6.457, 5.595, 17.357], [6.053, 1.317, 9.716], [7.331, 5.355, 7.062], [9.596, 7.456, 12.915], [8.602, 1.874, 5.473], [3.9, 3.729, 10.033], [1.222, 7.476, 7.737], [6.362, 3.542, 5.413], [3.753, 7.246, 6.838], [2.174, 0.802, 6.627], [5.801, 6.639, 10.9], [5.979, 4.816, 6.343], [10.334, 9.829, 8.222], [5.356, 10.391, 7.512], [4.13, 4.898, 8.94], [1.809, 9.721, 6.599], [2.044, 10.283, 13.914], [3.686, 3.56, 11.666], [3.577, 0.885, 5.807], [9.287, 0.91, 10.211], [6.698, 5.776, 11.844], [8.839, 8.734, 12.321], [8.545, 7.534, 8.192], [7.653, 5.581, 22.987], [9.449, 4.273, 21.157], [2.401, 6.7, 23.284], [3.819, 9.251, 18.734], [2.681, 1.015, 17.353], [9.403, 1.449, 23.285], [8.036, 9.54, 18.644], [7.65, 8.107, 22.795], [4.614, 3.752, 18.614], [4.151, 4.117, 24.384], [4.143, 2.86, 22.801], [5.901, 8.073, 24.747], [2.4, 1.452, 23.285], [5.903, 9.401, 20.412], [5.903, 6.699, 23.279], [4.15, 9.366, 24.382], [2.404, 5.266, 24.814], [5.494, 1.345, 17.123], [7.661, 6.761, 19.389], [0.648, 8.107, 22.798], [7.614, 8.327, 20.701], [2.388, 0.368, 19.446], [4.262, 2.925, 20.621], [5.904, 5.265, 24.807], [0.649, 2.858, 22.803], [9.321, 9.457, 20.881], [5.688, 10.27, 18.597], [5.902, 1.449, 23.284], [9.402, 2.822, 24.755], [2.399, 8.073, 24.753], [5.901, 0.013, 24.81], [2.402, 0.015, 24.811], [4.151, 0.334, 22.992], [7.651, 2.857, 22.8], [5.943, 4.288, 20.656], [8.257, 8.927, 16.748], [7.578, 2.886, 20.65], [0.836, 3.186, 20.718], [4.051, 8.061, 20.611], [9.402, 1.759, 17.708], [0.048, 7.061, 19.144], [0.651, 9.362, 24.382], [7.652, 9.362, 24.38], [9.402, 0.012, 24.812], [2.403, 1.684, 21.143], [0.639, 9.761, 19.132], [5.853, 6.964, 21.143], [9.483, 0.475, 19.397], [9.38, 6.915, 21.232], [7.652, 0.332, 22.993], [3.953, 7.742, 16.999], [7.504, 1.764, 16.949], [9.4, 8.07, 24.75], [0.645, 8.306, 20.663], [2.358, 6.947, 21.017], [7.653, 4.115, 24.38], [9.35, 1.709, 21.016], [9.4, 5.264, 24.809], [2.458, 9.438, 20.892], [0.652, 4.114, 24.386], [2.578, 4.155, 20.513], [5.9, 2.825, 24.752], [7.409, 3.417, 15.999], [0.652, 0.331, 22.992], [0.653, 5.579, 22.993], [2.4, 2.824, 24.757], [9.403, 6.698, 23.28], [4.143, 8.109, 22.798], [0.812, 1.833, 19.183], [4.15, 5.583, 22.992], [7.343, 1.443, 19.104], [4.45, 6.316, 15.58], [0.425, 2.978, 17.194], [2.209, 3.666, 17.568], [3.951, 3.346, 15.582], [5.902, 8.787, 17.234], [8.081, 5.222, 16.204], [10.218, 9.26, 16.482], [2.44, 7.831, 12.86], [0.436, 7.554, 17.26], [8.871, 6.951, 16.814], [3.65, 4.979, 14.597], [8.508, 5.707, 12.626], [6.069, 5.587, 19.19], [0.361, 4.508, 19.121], [0.859, 6.523, 13.009], [9.364, 5.551, 19.763], [7.888, 5.665, 14.519], [1.959, 5.469, 14.49], [1.129, 0.032, 15.604], [2.797, 7.467, 10.903], [3.862, 2.494, 17.305], [4.468, 6.626, 19.0], [4.227, 1.32, 19.331], [2.877, 8.601, 15.583], [2.269, 6.891, 17.612], [2.33, 5.384, 18.908], [7.958, 4.305, 19.087], [5.937, 1.827, 21.253], [0.708, 1.989, 15.759], [7.77, 0.146, 15.909], [7.315, 8.745, 13.016], [4.617, 9.171, 13.771], [9.872, 4.402, 16.557], [4.153, 4.725, 12.725]]}, "structure_after_r2SCAN": {"cell_angstrom": [10.5, 10.5, 30.0], "elements": "O O O O Si O O Si Si Si O O Si O O O O Si Si O O O O O Si Si O Si O O O O O Si Si Si O Si Si Si Si O O O O O O Si O O O O O O O O O O Si Si Si O O Si O O Si O O O Si O O O Hf O O Hf O O O Hf O O Hf O Hf Hf O O O O Hf Hf Hf O O O Hf Hf O O O O O O O Hf Hf Hf Hf O O Hf Hf O O O O Hf O O Hf Hf O Hf O Hf O O O Hf O O O O O O Hf O O O O O Nb O O O Nb O O Mg O Nb Mg Nb O Mg Nb O O Mg Mg Nb O O O O Mg O O O O O O O O", "tags": "010010111110011101101110100110101000000001110010011010100001000001101110212112121222212221121112211222222211111112221111121121121212121222221211111111111111111111111111111111111", "positions_angstrom": [[6.782, 2.084, 7.426], [1.158, 6.312, 10.468], [2.41, 1.189, 8.223], [6.141, 0.869, 5.186], [2.958, 8.912, 13.719], [6.708, 7.78, 6.455], [5.22, 7.947, 11.526], [10.312, 0.719, 11.466], [0.062, 5.356, 9.728], [5.809, 9.018, 12.632], [2.132, 3.262, 11.932], [4.824, 8.987, 5.307], [7.979, 6.825, 6.873], [4.672, 2.247, 11.882], [4.395, 6.145, 10.005], [10.32, 2.099, 12.276], [10.348, 5.186, 8.108], [2.424, 0.325, 9.648], [8.219, 7.237, 9.714], [9.706, 1.882, 7.829], [1.252, 0.608, 10.69], [5.937, -0.032, 11.944], [9.075, 5.94, 10.242], [5.014, 4.557, 7.623], [5.145, 0.982, 11.006], [10.426, 5.354, 6.493], [1.465, 5.712, 6.041], [0.507, 3.497, 11.823], [2.224, 9.22, 9.24], [2.702, 5.34, 8.319], [0.23, 3.819, 10.236], [10.083, 3.88, 5.936], [9.751, 10.005, 12.386], [9.359, 0.531, 8.663], [7.016, 2.098, 5.813], [4.957, 0.007, 5.914], [5.346, 5.989, 5.365], [6.513, 0.741, 8.283], [1.21, 9.049, 7.947], [5.143, 7.518, 5.974], [9.977, 2.309, 6.282], [6.637, 7.028, 9.536], [8.517, 8.474, 10.698], [10.351, 4.723, 12.609], [9.336, 6.486, 5.997], [7.905, 10.429, 8.302], [3.82, 0.296, 10.391], [2.366, 6.455, 7.192], [0.948, 1.643, 5.947], [6.383, 5.364, 16.953], [6.079, 1.286, 9.731], [7.331, 5.355, 7.062], [9.616, 7.357, 12.832], [8.602, 1.874, 5.473], [3.909, 3.66, 9.938], [1.222, 7.476, 7.737], [6.362, 3.542, 5.413], [3.753, 7.246, 6.838], [2.174, 0.802, 6.627], [5.795, 6.582, 10.839], [5.979, 4.816, 6.343], [10.334, 9.829, 8.222], [5.356, 10.391, 7.512], [4.13, 4.898, 8.94], [1.809, 9.721, 6.599], [2.126, 10.248, 13.564], [3.684, 3.484, 11.555], [3.577, 0.885, 5.807], [9.294, 0.867, 10.217], [6.696, 5.652, 11.702], [8.845, 8.646, 12.299], [8.545, 7.534, 8.192], [7.602, 5.314, 22.487], [9.4, 4.032, 20.68], [2.351, 6.434, 22.784], [3.769, 9.041, 18.286], [2.612, 0.754, 16.859], [9.353, 1.182, 22.785], [8.009, 9.266, 18.171], [7.6, 7.841, 22.295], [4.55, 3.51, 18.16], [4.101, 3.85, 23.884], [4.093, 2.593, 22.301], [5.851, 7.806, 24.247], [2.35, 1.185, 22.785], [5.86, 9.134, 19.935], [5.853, 6.432, 22.779], [4.1, 9.099, 23.882], [2.354, 5.0, 24.314], [5.442, 1.118, 16.627], [7.622, 6.509, 18.928], [0.598, 7.84, 22.298], [7.593, 8.093, 20.204], [2.336, 0.115, 18.957], [4.202, 2.675, 20.143], [5.854, 4.998, 24.307], [0.599, 2.591, 22.303], [9.291, 9.21, 20.398], [5.676, 10.073, 18.145], [5.852, 1.182, 22.784], [9.352, 2.555, 24.255], [2.348, 7.807, 24.253], [5.851, -0.254, 24.31], [2.352, -0.252, 24.311], [4.1, 0.068, 22.492], [7.6, 2.59, 22.3], [5.891, 4.027, 20.202], [8.216, 8.671, 16.254], [7.524, 2.612, 20.148], [0.775, 2.917, 20.226], [4.0, 7.83, 20.138], [9.326, 1.519, 17.236], [0.039, 6.784, 18.674], [0.601, 9.096, 23.882], [7.602, 9.095, 23.88], [9.352, -0.255, 24.312], [2.346, 1.423, 20.648], [0.606, 9.495, 18.641], [5.806, 6.68, 20.634], [9.45, 0.204, 18.883], [9.336, 6.663, 20.735], [7.602, 0.066, 22.493], [3.876, 7.599, 16.634], [7.447, 1.537, 16.429], [9.35, 7.804, 24.25], [0.61, 8.046, 20.174], [2.319, 6.692, 20.534], [7.603, 3.848, 23.88], [9.298, 1.454, 20.497], [9.35, 4.998, 24.309], [2.408, 9.189, 20.415], [0.602, 3.847, 23.887], [2.52, 3.893, 20.039], [5.85, 2.558, 24.252], [7.351, 3.202, 15.502], [0.602, 0.064, 22.492], [0.603, 5.312, 22.494], [2.35, 2.557, 24.257], [9.353, 6.431, 22.78], [4.093, 7.842, 22.298], [0.758, 1.572, 18.682], [4.1, 5.316, 22.492], [7.256, 1.176, 18.592], [4.486, 6.269, 15.197], [0.351, 2.737, 16.731], [2.16, 3.394, 17.11], [3.983, 3.222, 15.198], [5.856, 8.588, 16.8], [7.987, 4.995, 15.84], [10.162, 9.038, 16.038], [2.486, 7.744, 12.639], [0.394, 7.299, 16.779], [8.853, 6.701, 16.442], [3.63, 4.905, 14.337], [8.53, 5.599, 12.429], [6.007, 5.369, 18.792], [0.312, 4.23, 18.646], [0.891, 6.437, 12.8], [9.321, 5.298, 19.278], [7.739, 5.575, 14.21], [1.934, 5.393, 14.274], [1.211, -0.165, 15.301], [2.762, 7.431, 10.719], [3.813, 2.254, 16.849], [4.414, 6.421, 18.535], [4.162, 1.094, 18.83], [2.677, 8.525, 15.318], [2.231, 6.618, 17.153], [2.254, 5.105, 18.427], [7.9, 4.046, 18.613], [5.882, 1.556, 20.747], [0.643, 1.779, 15.284], [7.724, -0.093, 15.444], [7.359, 8.677, 13.063], [4.633, 9.036, 13.726], [9.796, 4.17, 16.139], [4.133, 4.743, 12.48]]}, "run_times": ["melt and quench of 2 cells with the learned potential PET-MAD, 64 runs (177 atoms): 2,523 to 6,088 s each on 4 vCPUs (AMD EPYC, Intel Xeon).", "r²SCAN relaxation, 128 runs (177 atoms): 108 to 919 s each on 16 vCPUs (AMD EPYC, Intel Xeon).", "HSE06 single point, 4 runs (177 atoms): 481 to 632 s each on 16 vCPUs (AMD EPYC)."]}